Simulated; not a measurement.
{"series": "An insertion into one of a surface atom's bonds (the etchant: CF₂; the surface: Ge(110), with one H on each top Ge atom; the site: 1; the atom's end groups: H; the atom's bonds to the solid: 3; the kind of bond: one to the solid)", "what_changes": "the bond", "about": "These values are gathered from the members' own records, and the series may have further members that aren't given here. A pair of members is compared in the methods that have both. The methods disagree on it if two put it in opposite orders, each by more than any stated margin, and it's otherwise too close to tell if one is within that margin. Signs are counted likewise. A percentage is null where the mean size is within the margin. Agreement between methods doesn't show that they're right.", "quantities": [{"quantity": "the adsorption energy, in eV", "methods_and_checks": [{"for": ["to *Ge (a back bond)"], "about": "Plane-wave PAW DFT on slabs in VASP 6.6.1, with no zero-point terms. A learned potential proposed the structures, r²SCAN+rVV10 converged them, and any other method is a single point on those. Where 17 saddles from the same search were set against experiments, mostly for small molecules on silicon and metals, r²SCAN+rVV10's energy from the gas was off by 0.38 eV on average (70% of their mean size), and too low in 16. Against seven measured activation energies of eliminations from silanes, halodisilanes and germanes in the gas, r²SCAN+rVV10 with zero-point terms was off by 0.18 eV on average (8%), and missed our mark on the changes between like reactions (0.28 eV off, or about 100% of their mean size). On those molecules ωB97M-V (7%) and CCSD(T) (5%) met our marks. These checks, and any counts of repeated searches, are from calculations in our DFT code, another code. The quickest 26 of 28 steps that were searched afresh in both codes had the same sort of outcome, though in one a search found only a part of the path. Their r²SCAN+rVV10 barriers and other energies differed by a mean 0.018 eV (under 2%), and by at most 0.05 eV but for two reaction energies (0.13 and 0.28 eV), whose searches probably found different products. The other 2 weren't compared. RPBE has no dispersion term, so can put a state that dispersion binds, as it does a large adsorbed molecule, far too high. The methods' agreement is therefore also counted without it."}, {"for": ["to *GeH (a chain bond)"], "about": "Plane-wave PAW DFT on slabs in VASP 6.6.1, with no zero-point terms. A learned potential proposed the structures, r²SCAN+rVV10 converged them, and any other method is a single point on those. Where 17 saddles from the same search were set against experiments, mostly for small molecules on silicon and metals, r²SCAN+rVV10's energy from the gas was off by 0.38 eV on average (70% of their mean size), and too low in 16. Against seven measured activation energies of eliminations from silanes, halodisilanes and germanes in the gas, r²SCAN+rVV10 with zero-point terms was off by 0.18 eV on average (8%), and missed our mark on the changes between like reactions (0.28 eV off, or about 100% of their mean size). On those molecules ωB97M-V (7%) and CCSD(T) (5%) met our marks. These checks, and any counts of repeated searches, are from calculations in our DFT code, another code. The quickest 26 of 28 steps that were searched afresh in both codes had the same sort of outcome, though in one a search found only a part of the path. Their r²SCAN+rVV10 barriers and other energies differed by a mean 0.018 eV (under 2%), and by at most 0.05 eV but for two reaction energies (0.13 and 0.28 eV), whose searches probably found different products. The other 2 weren't compared. RPBE has no dispersion term, so can put a state that dispersion binds, as it does a large adsorbed molecule, far too high. The methods' agreement is therefore also counted without it. A value “on a cluster” is a hybrid's on the slab, corrected to the named method on a cluster that is cut from it, and so isn't independent of that hybrid's."}], "members": [{"member": "to *Ge (a back bond)", "note": "Its own record lists a doubt.", "r²SCAN+rVV10": -0.13, "HSE06-D3(BJ)": -0.13, "rev-vdW-DF2": -0.13, "RPBE": 0.08}, {"member": "to *GeH (a chain bond)", "note": "Its own record lists a doubt.", "r²SCAN+rVV10": -0.17, "HSE06-D3(BJ)": -0.14, "rev-vdW-DF2": -0.15, "RPBE": 0.07, "ωB97M-V on a cluster": -0.14}], "agreement": {"margin": 0.03, "all methods but RPBE and ωB97M-V on a cluster": {"on_each_member's_sign": {"agree": 2, "disagree": 0}, "on_each_pair's_order": {"agree": 0, "disagree": 0, "too_close_to_tell": 1}}, "all methods": {"on_each_member's_sign": {"agree": 0, "disagree": 2}, "on_each_pair's_order": {"agree": 0, "disagree": 0, "too_close_to_tell": 1}}, "HSE06-D3(BJ) against r²SCAN+rVV10": {"on_each_member's_sign": {"agree": 2, "disagree": 0}, "on_each_pair's_order": {"agree": 0, "disagree": 0, "too_close_to_tell": 1}, "mean_difference": 0.015, "mean_absolute_difference_as_percent_of_the_mean_size": 10.0, "mean_absolute_difference_in_changes_between_members_as_percent_of_their_mean_size": 75.0}, "rev-vdW-DF2 against r²SCAN+rVV10": {"on_each_member's_sign": {"agree": 2, "disagree": 0}, "on_each_pair's_order": {"agree": 0, "disagree": 0, "too_close_to_tell": 1}, "mean_difference": 0.01, "mean_absolute_difference_as_percent_of_the_mean_size": 6.7, "mean_absolute_difference_in_changes_between_members_as_percent_of_their_mean_size": 50.0}, "RPBE against r²SCAN+rVV10": {"on_each_member's_sign": {"agree": 0, "disagree": 2}, "on_each_pair's_order": {"agree": 0, "disagree": 0, "too_close_to_tell": 1}, "mean_difference": 0.225, "mean_absolute_difference_as_percent_of_the_mean_size": 150.0, "mean_absolute_difference_in_changes_between_members_as_percent_of_their_mean_size": 75.0}}}, {"quantity": "the reaction energy, in eV", "methods_and_checks": [{"for": ["to *Ge (a back bond)"], "about": "Plane-wave PAW DFT on slabs in VASP 6.6.1, with no zero-point terms. A learned potential proposed the structures, r²SCAN+rVV10 converged them, and any other method is a single point on those. Where 17 saddles from the same search were set against experiments, mostly for small molecules on silicon and metals, r²SCAN+rVV10's energy from the gas was off by 0.38 eV on average (70% of their mean size), and too low in 16. Against seven measured activation energies of eliminations from silanes, halodisilanes and germanes in the gas, r²SCAN+rVV10 with zero-point terms was off by 0.18 eV on average (8%), and missed our mark on the changes between like reactions (0.28 eV off, or about 100% of their mean size). On those molecules ωB97M-V (7%) and CCSD(T) (5%) met our marks. These checks, and any counts of repeated searches, are from calculations in our DFT code, another code. The quickest 26 of 28 steps that were searched afresh in both codes had the same sort of outcome, though in one a search found only a part of the path. Their r²SCAN+rVV10 barriers and other energies differed by a mean 0.018 eV (under 2%), and by at most 0.05 eV but for two reaction energies (0.13 and 0.28 eV), whose searches probably found different products. The other 2 weren't compared. RPBE has no dispersion term, so can put a state that dispersion binds, as it does a large adsorbed molecule, far too high. The methods' agreement is therefore also counted without it."}, {"for": ["to *GeH (a chain bond)"], "about": "Plane-wave PAW DFT on slabs in VASP 6.6.1, with no zero-point terms. A learned potential proposed the structures, r²SCAN+rVV10 converged them, and any other method is a single point on those. Where 17 saddles from the same search were set against experiments, mostly for small molecules on silicon and metals, r²SCAN+rVV10's energy from the gas was off by 0.38 eV on average (70% of their mean size), and too low in 16. Against seven measured activation energies of eliminations from silanes, halodisilanes and germanes in the gas, r²SCAN+rVV10 with zero-point terms was off by 0.18 eV on average (8%), and missed our mark on the changes between like reactions (0.28 eV off, or about 100% of their mean size). On those molecules ωB97M-V (7%) and CCSD(T) (5%) met our marks. These checks, and any counts of repeated searches, are from calculations in our DFT code, another code. The quickest 26 of 28 steps that were searched afresh in both codes had the same sort of outcome, though in one a search found only a part of the path. Their r²SCAN+rVV10 barriers and other energies differed by a mean 0.018 eV (under 2%), and by at most 0.05 eV but for two reaction energies (0.13 and 0.28 eV), whose searches probably found different products. The other 2 weren't compared. RPBE has no dispersion term, so can put a state that dispersion binds, as it does a large adsorbed molecule, far too high. The methods' agreement is therefore also counted without it. A value “on a cluster” is a hybrid's on the slab, corrected to the named method on a cluster that is cut from it, and so isn't independent of that hybrid's."}], "members": [{"member": "to *Ge (a back bond)", "note": "Its own record lists a doubt.", "r²SCAN+rVV10": -1.19, "HSE06-D3(BJ)": -1.0, "rev-vdW-DF2": -1.04, "RPBE": -0.2}, {"member": "to *GeH (a chain bond)", "note": "Its own record lists a doubt.", "r²SCAN+rVV10": -1.31, "HSE06-D3(BJ)": -1.22, "rev-vdW-DF2": -1.15, "RPBE": -0.5, "ωB97M-V on a cluster": -1.11}], "agreement": {"margin": 0.03, "all methods but RPBE and ωB97M-V on a cluster": {"on_each_member's_sign": {"agree": 2, "disagree": 0}, "on_each_pair's_order": {"agree": 1, "disagree": 0}}, "all methods": {"on_each_member's_sign": {"agree": 2, "disagree": 0}, "on_each_pair's_order": {"agree": 1, "disagree": 0}}, "HSE06-D3(BJ) against r²SCAN+rVV10": {"on_each_member's_sign": {"agree": 2, "disagree": 0}, "on_each_pair's_order": {"agree": 1, "disagree": 0}, "mean_difference": 0.14, "mean_absolute_difference_as_percent_of_the_mean_size": 11.2, "mean_absolute_difference_in_changes_between_members_as_percent_of_their_mean_size": 83.3}, "rev-vdW-DF2 against r²SCAN+rVV10": {"on_each_member's_sign": {"agree": 2, "disagree": 0}, "on_each_pair's_order": {"agree": 1, "disagree": 0}, "mean_difference": 0.155, "mean_absolute_difference_as_percent_of_the_mean_size": 12.4, "mean_absolute_difference_in_changes_between_members_as_percent_of_their_mean_size": 8.3}, "RPBE against r²SCAN+rVV10": {"on_each_member's_sign": {"agree": 2, "disagree": 0}, "on_each_pair's_order": {"agree": 1, "disagree": 0}, "mean_difference": 0.9, "mean_absolute_difference_as_percent_of_the_mean_size": 72.0, "mean_absolute_difference_in_changes_between_members_as_percent_of_their_mean_size": 150.0}}}]}